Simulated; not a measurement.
{"formula": "Li4InAsO6", "space_group": "C2", "property": "point defect", "of": {"defect": "interstitial H"}, "method": {"name": "r²SCAN supercell at one k-point, searched from several starting structures in PBEsol, corrected for its size, and set against HSE06's band edges", "program": "VASP 6.6.1, with our DFT code for the band edges and the permittivity, and pydefect 0.10.1 for the correction"}, "notes": ["Charges from +1 to −1 were calculated, in a supercell of 96 atoms whose images lie 10.2 Å apart. There, at one mean-value k-point, away from Γ, VASP relaxed eleven defect structures with PBEsol, and then, with r²SCAN, the best at each charge that the defect held. A relaxation stops, often at its first step in the second functional, once it is predicted to gain under 4 meV more in the first or 8 meV in the second, and that gain is counted. One that runs out of steps may have up to 50 meV left. The size correction (after Kumagai and Oba) uses a static permittivity of 12.1 to 18.3 by axis.", "Only its likeliest places were calculated, so a lower one may have been missed. Only the nearest neighbours are listed, so longer bonds may be left out. HSE06 often makes so wide a gap too narrow, by a few tenths of an eV or, in the widest, by over 2 eV, so levels may lie further from one edge or both than is given, and one just inside the true gap may be missed. The edges' error also passes into the formation energies of charged states, and of those with a shallow or localised carrier.", "The remaining notes are on the crystal's structure and ground state.", "The gap in r²SCAN is typically 20 to 30% too narrow, by our tests."], "structure": {"cell": {"a": 5.172, "b": 9.079, "c": 5.083, "beta": 109.05}, "sites": [["Li", "2a", 0, 0, 0], ["Li", "2a", 0, 0.2927, 0], ["Li", "2a", 0, 0.6666, 0], ["Li", "2b", 0, 0.819, 0.5], ["In", "2b", 0, 0.4836, 0.5], ["As", "2b", 0, 0.152, 0.5], ["O", "4c", 0.218, 0.0094, 0.729], ["O", "4c", 0.2222, 0.1524, 0.2791], ["O", "4c", 0.2166, 0.2977, 0.7289]], "relaxed_in": "r²SCAN", "starting_structure": "a calculated one from the Open Quantum Materials Database"}, "values": {"host_band_gap_eV": 4.89, "stable_charges": [1, -1], "transition_levels": [{"charges": "+1/-1", "above_valence_band_eV": 3.68, "below_conduction_band_eV": 1.21}], "formation_energy_with_fermi_level_at_valence_band_top_eV": {"+1": -1.73, "0": 2.28, "-1": 5.63}, "formation_energy_with_fermi_level_in_mid_gap_eV": 0.72, "growth_for_these_energies": {"favours_the_defect": "most", "chemical_potentials_from_elements_at_0_K_eV": {"H": -0.71}, "in_equilibrium_with": ["H₂ gas at 1000 K and 1 bar"]}, "capture_of_a_carrier": {"charge_before": -1, "captures": "hole", "zero_phonon_line_eV": 3.35, "relaxation_energy_eV": 1.39, "mean_phonon_energy_meV": 65, "huang_rhys_factor": 21.4, "classical_barrier_to_nonradiative_capture_eV": 0.69, "emission_peak_if_radiative_eV": 1.96, "emission_width_at_300_K_eV": 0.77}}, "ground_state": {"method": "r²SCAN", "program": "our DFT code", "energy_above_hull_meV_per_atom": 89, "magnetic_order": "none"}, "notes_on_the_results": {"notes": ["Aligned by the mean electrostatic potential, HSE06's valence-band top lies 0.82 eV below r²SCAN's, and its conduction-band bottom 0.29 eV above r²SCAN's, whose gap is 3.78 eV with the supercell's settings. Unless it is said below, a deep level stays put while those edges move, so its depth changes by that edge's shift.", "The level (+1/−1) takes more than one electron at once (negative U), and there the charge 0 lies 0.33 eV higher.", "At a charge of +1, it has 1 O at 0.99 Å. At a charge of −1, it has 1 O at 0.97 Å.", "At a charge of −1 the defect can capture a hole from the valence-band top, which frees 3.35 eV. The atoms then move, by 2.7 amu^½ Å in mass-weighted distance, and give 1.39 eV to phonons, so the emission peaks at 1.96 eV. Of that relaxation, 0.43 eV is the correction for the cell's size, mostly for the ions' polarisation beyond it. The motion and its forces are only those within the cell. By the forces that set off that motion, the phonons' mean energy is 65 meV, and so the Huang–Rhys factor is 21. That makes the band 0.71 eV wide at half its height in the cold, and 0.77 eV at 300 K. The two states' parabolas cross 0.69 eV up, which is the classical barrier to capture without light. Any error in HSE06's gap passes into these energies. This capture is at the level (0/−1), 3.35 eV above the valence-band top and 1.54 eV below the conduction-band bottom. That isn't among the levels above, since the state at a charge of 0 misses being stable by 0.33 eV where it comes nearest. In that state, with one unpaired electron and 86% of the atoms' spin on one As and four O, it has 1 O at 0.97 Å. Stiff modes rule the phonons' mean energy, so the Huang–Rhys factor is a lower bound. The hole is taken from its band's edge, though by this method it first traps itself in this crystal, by 0.71 eV, which would lower the zero-phonon line by as much. In our tests in GaN, this method's emission peaks were 0.15 to 0.9 eV too low.", "In r²SCAN the lowest state at a charge of −1 came from the proton's own structure, and lies 0.14 eV below the best from the other starting structures. From +1 to that state the H stays bonded to O, and one As–O bond lengthens from 2.06 to 2.70 Å.", "H is bonded at −1 as it is at +1, so it isn't a hydride there, and the two electrons are on the host.", "H₂ is taken as no richer than at 1000 K and 1 bar, and all else is at 0 K. Steam and hydrogen's other gaseous compounds are counted only as solids at 0 K, so in a crystal that hydrogen reduces easily the true formation energy is higher. With the Fermi level less than 1.73 eV above the valence-band top its energy is below zero, so it would form until it had pushed the Fermi level back."], "on_the_method": {"known_error": "This sort of defect wasn't checked systematically, but donors' levels deeper than 0.1 eV were 0.4 eV from measured ones on average, and anion vacancies' 0.6 eV; formation energies were 0.5 eV off for Schottky and Frenkel pairs, nearly all in halides, and a like calculation of neutral oxygen vacancies was 0.8 eV off."}}, "run_times": {"this_property": ["Our DFT code, r²SCAN single point (12 atoms, 100 k-points): 17 s on 4 vCPUs (Intel Xeon).", "Our DFT code, HSE06 single point with band energies (12 atoms, 48 k-points, bands at 1 k-point): 2.2 min on 16 vCPUs (Intel Xeon).", "Our DFT code, r²SCAN single point with band energies (12 atoms, 192 k-points, bands at 4 k-points): 28 s on 4 vCPUs (Intel Xeon).", "Our DFT code, r²SCAN DFPT Γ-point phonons, permittivity and Born charges with their ground state (12 atoms, 100 k-points, further k-points of its own for the field's response): 37 s on 16 vCPUs (Intel Xeon).", "pydefect, finite-size charge corrections, 13 runs: 2 s each on 4 vCPUs (AMD EPYC), summing to 26 s.", "Its runs, timed or not, include those on the perfect crystal, and any on an element, but not those behind its hull of competing phases."]}}